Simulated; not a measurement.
{"formula": "RbBiS2", "space_group": "R-3m", "property": "infrared spectrum", "method": {"name": "r²SCAN+rVV10, from the harmonic vibrations at Γ and the Born charges, with the response to a field in r²SCAN", "program": "dft", "known_error": "In our tests of r²SCAN on 200 measured infrared and Raman lines of 41 crystals, half of the frequencies were within 1.6% and nine in ten within 7%, soft ones worst, but no intensity was compared with a measurement."}, "notes": ["By symmetry, the optical modes are A1g + Eg, seen in Raman spectra alone; and 2A2u + 2Eu, seen in infrared spectra alone.", "Only a few kinds of bond are examined in naming a mode's motion, so it may also stretch others.", "The lines are at their harmonic, transverse frequencies. Stability away from Γ wasn't calculated. Intensities are areas, averaged over directions and for a mole of the formula as it's written. A relative one has the largest as 100, and is null where symmetry forbids the line. Brackets give the direction of the field that is absorbed. Only the main shares of the kinetic energy are given.", "The values leave out spin–orbit coupling.", "The remaining notes are on the crystal's structure and ground state.", "Without spin–orbit coupling, the gap in r²SCAN+rVV10 of a compound of Pb, Bi or Po can be far wider than the real one, as it is in PbTe and Bi₂Te₃.", "With spin–orbit coupling a gap in r²SCAN+rVV10 is usually too narrow, so it needn't be nearer the real one than the gap without."], "caution": "The crystal's structure or ground state is in some doubt; see the notes after the results.", "structure": {"cell": {"a": 4.131, "c": 23.009}, "sites": [["Rb", "3a", 0, 0, 0], ["Bi", "3b", 0, 0, 0.5], ["S", "6c", 0, 0, 0.2345]], "relaxed_in": "r²SCAN+rVV10", "starting_structure": "a calculated one from the Materials Project"}, "values": {"infrared_active_lines": 4, "strongest_line_cm-1": 125, "its_intensity_km_per_mol": 1559, "total_intensity_km_per_mol": 2139, "highest_polar_longitudinal_frequency_cm-1": 269, "lines": [{"frequency_cm-1": 51, "symmetry": "Eu (⊥ c)", "relative_intensity": 21, "raman_active": false, "kinetic_energy": "Rb 55%, Bi 38%"}, {"frequency_cm-1": 113, "symmetry": "A2u (∥ c)", "relative_intensity": 3, "raman_active": false, "kinetic_energy": "Rb 76%, Bi 21%"}, {"frequency_cm-1": 125, "symmetry": "Eu (⊥ c)", "relative_intensity": 100, "raman_active": false, "kinetic_energy": "S 76%, Rb 21%", "motion": "stretches Bi–S"}, {"frequency_cm-1": 215, "symmetry": "Eg", "relative_intensity": null, "raman_active": true, "kinetic_energy": "S 100%", "motion": "stretches Bi–S"}, {"frequency_cm-1": 225, "symmetry": "A2u (∥ c)", "relative_intensity": 13, "raman_active": false, "kinetic_energy": "S 79%, Bi 21%", "motion": "stretches Bi–S"}, {"frequency_cm-1": 257, "symmetry": "A1g", "relative_intensity": null, "raman_active": true, "kinetic_energy": "S 100%"}]}, "ground_state": {"method": "r²SCAN+rVV10", "program": "dft", "energy_above_hull_meV_per_atom": 0, "magnetic_order": "none"}, "notes_on_the_results": {"notes": ["The Born charges, as means over directions and each element's atoms, are 1.27 for Rb, 4.63 for Bi and −2.95 for S. A line's dipole needn't follow from the mean Born charges, since their principal values run from 0.93 to 1.95 for Rb, from 1.62 to 6.14 for Bi and from −3.53 to −1.78 for S.", "The remaining notes are on the crystal's structure and ground state.", "Learned potentials relaxed some other structures of this formula and put them higher, and DFT didn't calculate them, so one may still be lower."]}, "run_times": {"this_property": ["r²SCAN+rVV10 finite-difference Γ-point phonons with their ground state (4 atoms, 196 k-points): 13 s on 16 vCPUs (AMD EPYC).", "r²SCAN DFPT permittivity and Born charges with their ground state (4 atoms, 196 k-points, further k-points of its own for the field's response): 20 s on 4 vCPUs (AMD EPYC).", "Together these used 4.8 vCPU-minutes."]}}